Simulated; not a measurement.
{"formula": "Bi2Pt2O7", "space_group": "Fd-3m", "property": "point defect", "of": {"defect": "Mn on Pt's site"}, "method": {"name": "r²SCAN supercell at one k-point, searched from several starting structures in PBEsol, corrected for its size, and set against HSE06's band edges", "program": "VASP 6.6.1, with our DFT code for the band edges and the permittivity, and pydefect 0.10.1 for the correction", "known_error": "Twenty-nine levels of Ti to Cu, nearly all in tetrahedral semiconductors, were 0.2 eV from measured ones on average, but both in gaps of over 3.5 eV were 0.8 too high; formation energies were 0.5 eV off for Schottky and Frenkel pairs, nearly all in halides, and a like calculation of neutral oxygen vacancies was 0.8 eV off."}, "notes": ["Only the nearest neighbours are listed, so longer bonds may be left out.", "The remaining notes are on the crystal's structure and ground state.", "The ground state's two gaps alone don't show whether spin–orbit coupling has inverted the bands.", "With spin–orbit coupling a gap in r²SCAN is usually too narrow, unless the bands are inverted, so it needn't be nearer the real one than the gap without."], "caution": "Some of these results are doubtful; see the notes after them.", "structure": {"origin_choice": 2, "cell": {"a": 10.423}, "sites": [["Bi", "16c", 0, 0, 0], ["Pt", "16d", 0.5, 0.5, 0.5], ["O", "8a", 0.125, 0.125, 0.125], ["O", "48f", 0.4183, 0.125, 0.125]], "relaxed_in": "r²SCAN", "starting_structure": "a calculated one from the Materials Project"}, "values": {"host_band_gap_eV": 2.09, "stable_charges": [0, -1, -2], "further_charges_may_be_stable": true, "transition_levels": [{"charges": "0/-1", "above_valence_band_eV": 1.19, "below_conduction_band_eV": 0.9}, {"charges": "-1/-2", "above_valence_band_eV": 1.44, "below_conduction_band_eV": 0.65}], "formation_energy_with_fermi_level_at_valence_band_top_eV": {"0": 0.24, "-1": 1.43, "-2": 2.87}, "formation_energy_with_fermi_level_in_mid_gap_eV": 0.24, "growth_for_these_energies": {"chemical_potentials_from_elements_at_0_K_eV": {"Mn": -3.99, "Pt": -0.06}, "in_equilibrium_with": ["the phases into which the crystal would decompose, in its place", "solid Bi₂O₃ from the Materials Project", "solid BiPt₂O₄ from our own calculations", "solid Bi₃Pt₃O₁₁ from the Materials Project", "solid Bi₃Mn₃O₁₁ (structure by analogy)"]}, "unpaired_electrons": {"0": 3, "-1": 4, "-2": 5}, "capture_of_a_carrier": {"charge_before": -1, "captures": "hole", "zero_phonon_line_eV": 1.19, "relaxation_energy_eV": null, "mean_phonon_energy_meV": null, "huang_rhys_factor": null, "classical_barrier_to_nonradiative_capture_eV": null, "emission_peak_if_radiative_eV": null, "emission_width_at_300_K_eV": null}}, "ground_state": {"method": "r²SCAN", "program": "our DFT code", "energy_above_hull_meV_per_atom": 11, "magnetic_order": "none"}, "notes_on_the_results": {"notes": ["Charges from +3 to −3 were calculated, in a supercell of 88 atoms whose images lie 10.4 Å apart. There, at one mean-value k-point, away from Γ, VASP relaxed 35 defect structures with PBEsol, and then, with r²SCAN, the best at each charge that the defect held. A relaxation stops, often at its first step in the second functional, once it is predicted to gain under 4 meV more in the first or 8 meV in the second, and that gain is counted. One that runs out of steps may have up to 50 meV left. The size correction (after Kumagai and Oba) uses a static permittivity of 34.", "Aligned by the mean electrostatic potential, HSE06's valence-band top lies 0.71 eV below r²SCAN's, and its conduction-band bottom 0.39 eV above r²SCAN's, whose gap is 0.99 eV with the supercell's settings. These values leave out spin–orbit coupling, which narrows the ground state's gap by 0.25 eV. Unless it is said below, a deep level stays put while those edges move, so its depth changes by that edge's shift.", "At a charge of 0, with three unpaired electrons and 95% of the atoms' spin on one Mn, it has 6 O at 1.95 Å, where Pt had 6 O at 2.03 Å. At a charge of −1, with four unpaired electrons and 91% of the atoms' spin on one Mn, it has 6 O at 1.94 to 2.08 Å, where Pt had 6 O at 2.03 Å. At a charge of −2, with five unpaired electrons and 89% of the atoms' spin on one Mn, it has 6 O at 2.09 Å, where Pt had 6 O at 2.03 Å.", "By these energies the crystal can't form from O₂ at 1000 K and 1 bar (−1.10 eV for O), so, of the growths that its competing phases allow, the one that needs the least of that gas is taken, whether or not it is the best. These energies put the crystal 11 meV per atom above its competing phases of other formulas, which is within the functional's error, so it is taken as level with them, which narrows the chemical potentials' range or fixes them.", "At a charge of −1 the defect can capture a hole from the valence-band top, which frees 1.19 eV. The energy that the atoms then give to phonons is uncertain, since before they move the captured carrier may lie partly in a band, so it isn't given, and nor is what follows from it. Any error in HSE06's gap passes into these energies. Transitions within Mn's own d or f shells weren't calculated.", "Where Mn has a partly filled d or f shell, its levels are less sure, since r²SCAN misplaces such a shell. At a charge of +1 a state with two unpaired electrons lay lowest in PBEsol, but had some of its charge in a band. So the one that was kept, with no unpaired electrons, may be an excited state, and that charge more stable than it seems.", "These numbers aren't settled, and are only for information. With the Fermi level at the valence-band top, the formation energy came out at 3.47 eV at a charge of +3.", "With the Fermi level at the valence-band top, the formation energy is 1.50 eV at a charge of +1 and 7.49 eV at −3. By these runs those charges are never stable, and in a larger cell the defect may not keep them.", "Elemental Mn is taken as antiferromagnetic, body-centred cubic δ-Mn. That came out below α-Mn, the real form at room temperature, in the collinear magnetic orders that we calculated. With the Fermi level less than 0.66 eV below the conduction-band bottom its energy is below zero, so it would form until it had pushed the Fermi level back.", "The remaining notes are on the crystal's structure and ground state.", "In our tests on compounds of Rh, Ir, Pd, Pt or Au with oxygen or a halogen, so narrow a gap in r²SCAN was typically 45 to 65% narrower than HSE06's, which may itself be too wide."]}, "run_times": {"this_property": ["Our DFT code, HSE06 single point (22 atoms, 4×4×4 k-mesh): 23 s on 16 vCPUs (AMD EPYC).", "Our DFT code, r²SCAN single point with band energies (22 atoms, 4×4×4 k-mesh, bands at 4 k-points): 14 s on 4 vCPUs (Intel Xeon).", "Our DFT code, r²SCAN DFPT Γ-point phonons, permittivity and Born charges with their ground state (22 atoms, 5×5×5 k-mesh, further k-points of its own for the field's response): 86 s on 16 vCPUs (AMD EPYC).", "Our DFT code, r²SCAN DFPT Γ-point phonons with their ground state (22 atoms, 7×7×7 k-mesh): 2.9 min on 16 vCPUs (AMD EPYC).", "pydefect, finite-size charge corrections, 40 runs: 2 to 4 s each on 4 vCPUs, summing to 94 s.", "Its runs, timed or not, include those on the perfect crystal, and any on an element, but not those behind its hull of competing phases."]}}